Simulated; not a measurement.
{"formula": "MgCrRu2", "space_group": "P4/mmm", "property": "magnetocrystalline anisotropy and orbital moments", "method": {"name": "r²SCAN with spin–orbit coupling, in the projected form, by second variation, summed by tetrahedra", "program": "dft", "known_error": "On 20 ferromagnetic metals in our tests, given their measured structures and orders, it had the measured easy direction for 16 and the anisotropy constant within a factor of two for 10, but another order can reverse its sign. r²SCAN has no unique form for spins that can tilt. On 60 random magnets with small cells, in the DFT code but with smearing, older PAW data and coarser k-meshes, the spin–orbit part in its multicollinear form, which we trust less, differed from the projected form's by a median of 21%, and had the other sign for 6. In the projected form, second variation came within 10% of self-consistent runs for 56 of the 58 of those that had both."}, "notes": ["The anisotropy is for 0 K, and includes the dipolar energy. We haven't tested the orbital moments against measurements.", "The remaining notes are on the crystal's structure and ground state.", "r²SCAN puts the magnetic metals Cr, Fe and Co too low in energy beside many of their compounds, so one that has been made can seem unstable, most of all where that element is among its competing phases.", "r²SCAN can give a metal moments that are too large, or that the real one lacks, and can choose the wrong order."], "caution": "The crystal's structure or ground state is in some doubt; see the notes after the results.", "values": {"anisotropy_constant_MJ_per_m3": 1.21, "anisotropy_energy_meV_per_magnetic_atom": 0.42, "easy_axis": "c", "direction_is_clear_of_the_k_point_error": true, "orbital_moments_μB": {"spins along c": {"Cr": 0.009, "Ru": 0.034}, "spins along a": {"Cr": 0.005, "Ru": 0.023}}}, "structure": {"cell": {"a": 2.951, "c": 6.326}, "sites": [["Mg", "1a", 0, 0, 0], ["Cr", "1b", 0, 0, 0.5], ["Ru", "2h", 0.5, 0.5, 0.2746]], "relaxed_in": "r²SCAN", "starting_structure": "a calculated one from the Alexandria database"}, "ground_state": {"method": "r²SCAN", "program": "dft", "energy_above_hull_meV_per_atom": 117, "magnetic_order": "antiferromagnetic", "kind_of_order_is_decided_in_this_method": false}, "notes_on_the_results": {"notes": ["In the calculated order, spins are parallel out to 5.90 Å, and opposed in all of the Cr–Cr pairs at 6.33 Å and in none at 6.60 Å. The real crystal's pattern can be another.", "Spin–orbit coupling is added to the collinear state by second variation. In r²SCAN the spin moments within atomic spheres are Cr ±1.22, Ru ±0.20 μB.", "The easy axis is c. Spins at right angles to it, along a, cost 0.42 meV per magnetic atom more, so K = 1.21 MJ/m³, to within about 0.04 from the k-points and how they are summed.", "In meV per magnetic atom, the energy along a less that along c is made of +0.43 from spin–orbit coupling in second variation with smearing, +0.00 from removing the smearing and −0.02 from the dipolar fields between the atoms (without a sample's shape). Half the change in each element's spin–orbit energy is Mg +0.00, Cr +0.00, Ru +0.43. That splits what two elements cause together equally between them, and would add up to the first part if second order were exact.", "Orbital moments are means over a site's atoms, projected on orthogonalised (Löwdin) atomic orbitals, in second variation, and positive where parallel to the atom's spin.", "The dipolar part is summed over the spin density of the run without spin–orbit coupling. It leaves out each atom's field on itself, taking an atom to be all the points that lie nearest to it.", "In its projected form, r²SCAN sees the spin density only along the direction that is being tested, so a tilt of the spins away from that direction has no exchange field.", "The finest k-mesh has 13,689 points. The directions' energies are summed on it by tetrahedra, which have no smearing but converge more slowly with the k-mesh. The density, the spin and orbital moments and the elements' shares have a Gaussian smearing of 0.1 eV. The PAW data and the cutoff, of 528 eV, are the defaults of the DFT code.", "The remaining notes are on the crystal's structure and ground state.", "The magnetic order is undecided, since the lowest states are too close to rank with confidence."]}, "run_times": {"this_property": ["r²SCAN single point (8 atoms, 507 k-points, spin-polarised): 34 s on 4 vCPUs (Intel Xeon).", "NumPy and SciPy, dipolar sum over the spin density: 5 s on 4 vCPUs (Intel Xeon).", "r²SCAN single point with force-theorem magnetic anisotropy, continued from the converged state, 2 runs (8 atoms, 507 k-points, spin-polarised): 7.4 min (4,056-point k-mesh for the non-self-consistent bands) and 15 min (13,689-point k-mesh for the non-self-consistent bands) on 4 vCPUs (Intel Xeon).", "Together these used 93 vCPU-minutes."]}}